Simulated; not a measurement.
{"formula": "Ca3Fe2O5Cl2", "space_group": "I4/mmm", "property": "altermagnetism and spin splitting", "method": {"name": "r²SCAN+U+rVV10 (U = 2.5 eV on Fe)", "program": "dft", "known_error": "Its classing of a given order agreed with a second analysis for all 137 antiferromagnets in our tests, so it is as sure as the calculated order and structure."}, "notes": ["The remaining notes are on the crystal's structure and ground state.", "In our tests on oxides, the gap in r²SCAN with a U missed measured ones by 0.5 eV on average, and was about as often too wide as too narrow.", "r²SCAN+U+rVV10 can choose the wrong magnetic order, or give one to a crystal that really has none."], "values": {"is_altermagnet": false, "largest_spin_moment_within_a_sphere_μB": 3.76}, "structure": {"cell": {"a": 3.859, "c": 22.872}, "sites": [["Ca", "2a", 0, 0, 0], ["Ca", "4e", 0, 0, 0.1554], ["Fe", "4e", 0, 0, 0.4179], ["O", "2b", 0, 0, 0.5], ["O", "8g", 0, 0.5, 0.0932], ["Cl", "4e", 0, 0, 0.2948]], "relaxed_in": "r²SCAN+U+rVV10 (U = 2.5 eV on Fe)", "starting_structure": "a calculated one from the Materials Project"}, "ground_state": {"method": "r²SCAN+U+rVV10", "program": "dft", "energy_above_hull_meV_per_atom": 16, "magnetic_order": "antiferromagnetic"}, "notes_on_the_results": {"notes": ["In the calculated order, spins are opposed in all of the Fe–Fe pairs at 3.76 Å and in all at 3.86 Å. The real crystal's pattern can be another.", "It isn't an altermagnet, since a translation takes one spin's atoms to the other's, which makes the two spins' bands the same at every k-point. None of the orders that were searched is one."]}}